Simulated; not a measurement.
{"formula": "Mn2TaO5", "space_group": "Cmcm", "property": "plasma frequency and Fermi velocity", "method": {"name": "r²SCAN+U (U = 1.7 eV on Mn)", "program": "The DFT code and BoltzTraP2 26.3.1", "known_error": "In our tests on 28 metals, its plasma frequencies missed the measured ones by 13% in the median and were mostly too high, most of all in the magnets Fe and FeSn, at 1.7 and 2.6 times the measured."}, "notes": ["BoltzTraP2 interpolated the bands from 484 irreducible k-points. The sums over the Fermi surface are at 300 K, without spin–orbit coupling. The plasma frequency is Drude's, unscreened. All electrons are taken to have one mean free path λ, which isn't calculated. Correlations that make electrons heavier are left out.", "These figures depend on the U, and this method can leave a real Mott insulator metallic.", "These are the figures of the magnetic order that is given, and can change much with that order.", "The remaining notes are on the crystal's structure and ground state.", "r²SCAN+U can choose the wrong magnetic order, or give one to a crystal that really has none."], "caution": "The crystal's structure or ground state is in some doubt; see the notes after the results.", "values": {"plasma_frequency_eV": 1.2, "rms_fermi_velocity_1e5_m_per_s": 1.44, "resistivity_times_mean_free_path_1e-16_ohm_m2": 56.8, "lowest_plasma_frequency_eV": 0.91, "highest_plasma_frequency_eV": 1.42, "resistivity_times_mean_free_path_along_best_axis_1e-16_ohm_m2": 45.6, "resistivity_times_mean_free_path_along_worst_axis_1e-16_ohm_m2": 84.8, "spin_polarisation_of_current_percent": 100}, "structure": {"cell": {"a": 3.813, "b": 10.196, "c": 10.484}, "sites": [["Mn", "8f", 0, 0.1443, 0.0547], ["Ta", "4c", 0, 0.8346, 0.25], ["O", "4c", 0, 0.2838, 0.25], ["O", "8f", 0, 0.0349, 0.623], ["O", "8f", 0, 0.292, 0.5842]], "relaxed_in": "r²SCAN+U (U = 1.7 eV on Mn)", "starting_structure": "a calculated one from the Alexandria database"}, "ground_state": {"method": "r²SCAN+U", "program": "dft", "energy_above_hull_meV_per_atom": 88, "magnetic_order": "ferromagnetic", "kind_of_order_is_decided_in_this_method": false}, "notes_on_the_results": {"notes": ["The plasma frequency is 1.42 eV along b, 1.22 along a and 0.91 along c, with a root mean square of 1.20.", "The resistivity times λ is 45.6 × 10⁻¹⁶ Ω m² along a, 52.3 along b and 84.8 along c, with a harmonic mean of 56.8.", "The mean plasma frequency is 1.20 eV for the majority spin and 0.00 eV for the minority spin, which add in squares. In these sums the two spins have 0.34 and 0.00 states per eV and atom. With one relaxation time, the current's spin polarisation is 100%, in favour of the majority spin.", "The remaining notes are on the crystal's structure and ground state.", "The crystal comes out as a metal with its U, which suits insulators: a U favours moments, and an order of charges or orbitals that would open a gap can be missed."]}, "run_times": {"this_property": ["r²SCAN+U single point with band energies, 5 runs (16 atoms, 480 k-points, spin-polarised): from 24 s (bands at 78 k-points) to 61 s (bands at 484 k-points) on 16 vCPUs (AMD EPYC), summing to 3.7 min.", "BoltzTraP2, band interpolation and Boltzmann transport, 3 runs (16 atoms, 4 bands): from 2 s (78 irreducible k-points) to 4 s (484 irreducible k-points) on 4 vCPUs (AMD EPYC), summing to 8 s.", "Together these used 59 vCPU-minutes."]}}